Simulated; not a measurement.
{"material": "amorphous Ge₄₂Se₂₉Te₂₉", "nominal_atomic_percent": {"Ge": 42.0, "Se": 29.0, "Te": 29.0}, "how_its_cells_were_made": "A learned potential (a NEP) cooled 6 melts of about 100 atoms (starting temperature 1200 K) at 0.7 K/ps, under 0.3 GPa, and another, PET-MAD, annealed them. VASP, in r²SCAN+rVV10 without spin, then relaxed each glass's atoms and volume at 0 K. The melts were cooled under a load, which was chosen to bring six trial glasses near their measured densities. So fast a quench leaves more disorder than a real glass has, and the composition may really crystallise or unmix.", "cell": "Number 6 of 6. One cell's values scatter about the glass's.", "atoms_in_the_cell": {"Ge": 42, "Se": 29, "Te": 29}, "structure": {"method": "A learned potential's quench, last relaxed in r²SCAN+rVV10 by our DFT code.", "cubic_cell_side_angstrom": 14.413, "positions_angstrom": {"Ge": [[9.29, 4.0, 6.93], [0.23, 3.86, 8.88], [7.66, 7.04, 12.77], [6.2, 13.33, 1.23], [7.95, 2.4, 3.47], [11.17, 1.4, 10.53], [5.06, 9.85, 5.85], [2.77, 1.34, 7.36], [3.89, 11.95, 13.27], [2.1, 6.88, 7.01], [0.65, 12.48, 12.93], [8.85, 0.38, 13.63], [3.32, 4.99, 13.32], [10.44, 5.56, 3.69], [13.37, 3.8, 2.23], [12.88, 0.98, 7.94], [12.54, 0.94, 14.24], [9.58, 10.05, 12.44], [7.67, 7.72, 7.2], [4.67, 3.37, 1.27], [11.43, 6.68, 0.39], [4.36, 0.24, 4.01], [1.56, 10.35, 5.6], [7.02, 4.72, 10.39], [5.6, 6.12, 14.01], [13.61, 0.42, 3.38], [1.17, 1.64, 11.87], [12.7, 11.7, 9.13], [7.32, 1.26, 10.47], [3.94, 13.95, 10.38], [3.27, 7.79, 2.69], [12.55, 7.25, 5.94], [9.94, 14.13, 6.1], [12.69, 11.83, 5.49], [10.87, 12.33, 12.41], [6.33, 13.49, 4.95], [1.77, 1.69, 0.96], [3.36, 9.43, 13.89], [5.6, 6.46, 8.0], [13.35, 9.48, 11.81], [14.18, 7.6, 13.25], [9.03, 10.88, 6.6]], "Se": [[7.77, 13.75, 11.77], [4.36, 11.69, 10.88], [9.64, 12.88, 8.04], [12.88, 11.18, 13.51], [10.16, 13.13, 0.24], [8.98, 5.8, 11.17], [8.04, 9.61, 8.54], [9.13, 2.01, 9.19], [6.91, 4.16, 8.06], [2.16, 13.88, 8.87], [11.86, 1.78, 2.17], [5.2, 6.27, 10.37], [0.84, 2.41, 3.2], [8.31, 4.77, 4.61], [11.45, 1.51, 6.0], [6.64, 4.86, 1.32], [13.86, 13.08, 7.18], [2.03, 3.22, 10.29], [7.8, 0.91, 5.71], [1.83, 9.43, 1.35], [0.35, 6.26, 8.56], [3.95, 13.73, 1.87], [6.3, 11.69, 14.01], [6.42, 2.98, 11.87], [0.42, 2.43, 6.94], [5.63, 0.55, 8.98], [7.07, 1.09, 0.64], [3.6, 10.47, 4.12], [10.29, 4.85, 1.43]], "Te": [[2.29, 7.35, 12.34], [12.37, 5.83, 12.56], [5.2, 2.76, 3.93], [9.32, 8.29, 0.11], [6.15, 11.95, 7.04], [14.29, 11.14, 3.65], [3.73, 8.84, 7.97], [10.32, 2.43, 13.01], [3.85, 5.04, 6.66], [13.79, 14.23, 11.29], [0.83, 7.73, 4.9], [2.24, 14.06, 5.29], [11.85, 9.94, 7.12], [9.94, 6.54, 7.56], [13.49, 7.93, 1.4], [7.11, 9.36, 11.75], [0.45, 13.69, 1.06], [10.72, 12.7, 4.06], [3.51, 0.78, 12.7], [7.48, 12.12, 3.12], [12.53, 4.54, 4.85], [11.11, 8.97, 10.59], [14.38, 3.07, 13.72], [5.36, 8.39, 0.91], [6.85, 8.29, 4.8], [2.58, 5.24, 1.49], [10.98, 8.1, 3.84], [12.14, 3.81, 9.54], [0.56, 10.42, 10.06]]}}, "density": {"method": "The volume that VASP's r²SCAN+rVV10 gave after the learned potential's quench.", "known_error": "It was about 4% under the measured density in 32 chalcogenide glasses and films.", "g_per_cm3": 5.01}, "thermal_conductivity": {"method": "Calculated by the harmonic theory of Allen and Feldman, in r²SCAN+rVV10 without spin, by our plane-wave PAW DFT code. That relaxed the cell's atoms again at its volume, to 0.003 eV/Å, and found its force constants by perturbation theory, at 300 eV and Γ. They were interpolated to 4×4×4 wavevectors, with the long-ranged forces of the Born charges. A mode's diffusivity sums its couplings to the others by the heat flux, and we gave that sum's delta function a Gaussian's standard deviation of 0.36 meV, which is four spacings of the lower half of the modes. The modes have Bose–Einstein statistics, and the structure is frozen at every temperature. Anharmonicity, the long free paths of sound waves, any electrons' heat and a film's interfaces are left out.", "known_error": "It usually reads low, and it failed its check on changes. For about 35 chalcogenide glasses and films at room temperature, it gave a median of about 0.75 of the measured value, and 0.6 to 1.15 for eight in ten. Most bulk selenides read about 0.7, as did Ge₂Sb₂Te₅, the best-measured film, while one laboratory's films and two Te-rich glasses mostly read high. It followed the changes among bulk Ge–Ga–Se glasses, but among like tellurides it did worse than assuming none. Other temperatures are unchecked, and many such glasses soften or crystallise below 600 K.", "at_300_k_w_per_m_k": 0.167, "along_x_y_and_z_at_300_k_w_per_m_k": [0.183, 0.167, 0.15], "by_temperature_w_per_m_k": {"100 K": 0.152, "150 K": 0.161, "200 K": 0.164, "250 K": 0.166, "300 K": 0.167, "400 K": 0.168, "500 K": 0.168, "600 K": 0.168}}, "dielectric_response": {"method": "Perturbation theory in r²SCAN+rVV10 by our DFT code, on one shifted k-point, with the ions' part from the harmonic modes at Γ. One soft mode can dominate that part in a cell.", "known_error": "These weren't checked against measurements, and defect levels in a quenched cell's gap can inflate them. In 99 chalcogenide cells the electronic constant was a median 6% above that of a method in VASP, and the static one 9%. In this cell, the program warned that the k-points may be too few for this response.", "electronic_dielectric_constant": 11.9, "static_dielectric_constant": 19.9, "mean_born_charges_e": {"Ge": 2.26, "Se": -1.92, "Te": -1.34}}, "run_times": ["r²SCAN+rVV10 relaxation, perturbation theory with a field and Allen–Feldman sums in our DFT code (100 atoms): 1,016 s on 16 vCPUs (AMD EPYC)."]}